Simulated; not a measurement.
{"formula": "La4Co3Ni", "space_group": "Pmm2", "property": "altermagnetism and spin splitting", "method": {"name": "r²SCAN", "program": "dft", "known_error": "Its classing of a given order agreed with a second analysis for all 137 antiferromagnets in our tests, so it is as sure as the calculated order and structure."}, "notes": ["The remaining notes are on the crystal's structure and ground state.", "r²SCAN puts the magnetic metals Cr, Fe and Co too low in energy beside many of their compounds, so one that has been made can seem unstable, most of all where that element is among its competing phases.", "r²SCAN can give a metal moments that are too large, or that the real one lacks, and can choose the wrong order."], "caution": "The crystal's structure or ground state is in some doubt; see the notes after the results.", "structure": {"cell": {"a": 4.017, "b": 3.921, "c": 12.424}, "sites": [["La", "1a", 0, 0, 0], ["La", "1b", 0, 0.5, 0.2656], ["La", "1c", 0.5, 0, 0.4949], ["La", "1d", 0.5, 0.5, 0.7668], ["Co", "1a", 0, 0, 0.6752], ["Co", "1b", 0, 0.5, 0.5871], ["Co", "1c", 0.5, 0, 0.1832], ["Ni", "1d", 0.5, 0.5, 0.072]], "relaxed_in": "r²SCAN", "starting_structure": "a calculated one from the Alexandria database"}, "values": {"is_altermagnet": false, "largest_spin_moment_within_a_sphere_μB": 1.53}, "ground_state": {"method": "r²SCAN", "program": "dft", "energy_above_hull_meV_per_atom": 100, "magnetic_order": "antiferromagnetic"}, "notes_on_the_results": {"notes": ["In the calculated order, spins are parallel out to 3.92 Å, and opposed in all of the Co1–Co1 pairs at 4.02 Å and in all of the Co2–Co2 pairs at 4.02 Å. An element's sites are numbered as they come in the structure. The real crystal's pattern can be another.", "It isn't an altermagnet, since a translation takes one spin's atoms to the other's, which makes the two spins' bands the same at every k-point. None of the orders that were searched is one.", "The remaining notes are on the crystal's structure and ground state.", "In its magnetic order, a distortion strains the crystal by up to 0.2% and shifts atoms by up to 0.01 Å, which is averaged out in the structure that is given."]}}